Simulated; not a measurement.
{"property": "XPS core-level shifts at a defect", "host": "zinc-blende GaAs", "formula": "GaAs", "space_group": "F-43m", "defect": "an interstitial As", "symbol": "As_i(+1)", "charge": 1, "series": ["Core-level shifts of the host's atoms around native defects in zinc-blende GaAs"], "method": "Every value is calculated by DFT, and not measured, in the plane-wave PAW program VASP 6.6.1. The cell has 216 sites, on a lattice from r²SCAN in our DFT code, with one mean-value k-point, a cutoff of 410 eV, a finer grid for the density than usual and the PAW files As_GW and Ga_GW. The Ga that gets a hole has Ga_d_GW instead, whose d shell is in the valence, both with the hole and without, but not in the relaxation or the table of atoms. The start is the lowest state of this charge in an earlier search of many sites, shapes and spins, in r²SCAN and HSE06. Its relaxation is in the meta-GGA r²SCAN, as a closed shell. That state's bonds, charges and core levels are used to choose at most three atoms, within 5.5 Å of the defect. On that structure, r²SCAN, the screened hybrid HSE06 and the GGA PBEsol give each one's binding energy as the difference of two total energies (ΔSCF), without and with a whole core hole. Its electron leaves the cell, the valence electrons relax, and the atoms and the other core electrons are held. The hole has no spin, and there is no spin–orbit coupling. Such an energy holds a constant of the PAW file, so only its shift is given, from a reference in the same supercell. Our own code aligns each cell with the perfect one by its far atoms' core levels, and takes out the potential of a charged defect's images, as Kumagai and Oba's point charges (Phys. Rev. B 89, 195205) in the crystal's calculated static permittivity. Bader charges are from critic2, with the smooth valence density summed in the whole density's basins, so they can differ from all-electron ones. The warm-ups start from neutral atoms' density, which in a charged cell draws a harmless warning from VASP's mixer (BRMIX).", "definitions": "A positive shift is to a higher binding energy. It's that between two peaks of one sample, with one Fermi level, in the limit of few defects. A defect that moves the Fermi level also moves all the peaks together, which isn't counted. A charged defect's own potential is counted, with no screening by free carriers or by a nearby defect of the other sign. The initial-state part is from the Kohn–Sham core level in the ground state, and the screening part is the rest, which is negative where the electrons screen the hole better than at the reference. The final state is the one that an SCF with a closed shell reached, and there are no satellites, widths or intensities. Few atoms lie beside a dilute defect, so a shift doesn't show that its peak could be seen. A small v is a vacancy.", "lab_check": "This method missed its lab check, whose mark was a mean miss of 25%. On 36 shifts of a host's atom with one or two known bonds changed, r²SCAN's mean miss was 0.63 eV, or 56% of the measured shifts' mean size (59% in HSE06 and 52% in PBEsol). Of the 34 that were measured at 0.3 eV or more, it gave 33 the right sign and 1 almost no shift, but it gave the smaller shift of Si–H in silicon the wrong sign. All are lines of O, C, Si, Ge or As, so no metal's line was checked, and none was measured at a lone defect in a bulk crystal. They are of the same bond at a surface, at an interface or in a film, where its strain, screening and charge differ. Our shift was too large in 13 of the 14 where our defect was charged (mostly O–H), and too small in 15 of the 22 where it was neutral. On 6 shifts between two forms of a guest, mostly in heavily doped or implanted samples, r²SCAN's mean miss was 2.55 eV (89%), with every sign right. Most of that miss is from two shifts in SiO₂ between forms of opposite charge, which it made about 2.5 times too large.", "known_error": "In our tests in r²SCAN, a cell about twice as large moved 35 shifts at 16 charged defects by a mean 0.02 eV (1.5% of their mean size) and at most 0.08, and 12 shifts at 6 neutral ones by a mean 0.04 eV (6%) and at most 0.15, at a deep defect in silicon. A cutoff of 600 eV with harder PAW files for the light elements moved 20 shifts by a mean 0.01 eV (0.7%). Like atoms' core levels in the perfect cells differ by up to 0.04 eV, and mostly by under 0.01, so a shift of under 0.1 eV means little. Searching 47 defects again, with three times the random moves, found a state that was over 0.1 eV lower at 5 of their 154 stable charges (3%), all in oxides.", "notes": ["With one k-point, atoms that should be alike beside a deep defect in silicon can differ in their places and shifts, and the most shifted of them is the one given. This host's narrow gap probably gives it the same error.", "This PAW file for As freezes the shallow 3d shell that holds the hole, which can put its shifts off, above all beside O or F. "], "lines": [{"line": "As 3d", "atom": "As1", "which": "part of the defect itself, on no site of As's own or sharing one", "neighbours_in_r²SCAN": "1 Ga at 2.30 Å and 2 As at 2.43 Å", "Bader_charge_in_r²SCAN_e": -0.2, "against": "the line of As in the perfect crystal", "shift_eV": {"r²SCAN": 0.38, "HSE06": 0.4, "PBEsol": 0.32}, "agreement_between_methods": "The three methods agree on the sign. They span 0.08 eV, or 22% of their mean size.", "parts_in_r²SCAN_eV": {"initial_state": 0.42, "screening": -0.04}, "alignment_and_images_included_in_r²SCAN_eV": 0.22, "reference_sites_in_r²SCAN": [{"neighbours": "4 Ga at 2.45 Å", "Bader_charge_e": -0.67}]}, {"line": "Ga 2p", "atom": "Ga2", "which": "the Ga whose bonds the defect changes most, or one of several such, which is on or near a site of its own, 2.3 Å from the nearest part of the defect", "neighbours_in_r²SCAN": "3 As at 2.30 to 2.37 Å", "Bader_charge_in_r²SCAN_e": 0.58, "against": "the line of Ga in the perfect crystal", "shift_eV": {"r²SCAN": 0.47, "HSE06": 0.51, "PBEsol": 0.41}, "agreement_between_methods": "The three methods agree on the sign. They span 0.10 eV, or 22% of their mean size.", "parts_in_r²SCAN_eV": {"initial_state": 0.56, "screening": -0.09}, "alignment_and_images_included_in_r²SCAN_eV": 0.21, "reference_sites_in_r²SCAN": [{"neighbours": "4 As at 2.45 Å", "Bader_charge_e": 0.67}]}, {"line": "Ga 2p", "atom": "Ga15", "which": "of the Ga at and around the defect, the one with the largest initial-state shift, which is on or near a site of its own, 4.2 Å from the nearest part of the defect", "neighbours_in_r²SCAN": "4 As at 2.45 to 2.51 Å", "Bader_charge_in_r²SCAN_e": 0.65, "against": "the line of Ga in the perfect crystal", "shift_eV": {"r²SCAN": 0.31, "HSE06": 0.33, "PBEsol": 0.27}, "agreement_between_methods": "The three methods agree on the sign. They span 0.06 eV, or 20% of their mean size.", "parts_in_r²SCAN_eV": {"initial_state": 0.34, "screening": -0.03}, "alignment_and_images_included_in_r²SCAN_eV": 0.21, "reference_sites_in_r²SCAN": [{"neighbours": "4 As at 2.45 Å", "Bader_charge_e": 0.67}]}], "structure_in_r²SCAN": {"shape": "One As lies between the sites, with 1 Ga at 2.30 Å and 2 As at 2.43 Å. Of the host's other atoms, these have drawn apart: As–Ga from 2.45 to 3.49 Å and As–Ga from 2.45 to 3.49 Å.", "largest_force_eV_per_Å": 0.02, "triplet_above_the_closed_shell_at_this_structure_and_k_point_eV": 1.47, "primitive_cell_Å": ["2.8340 -2.8341 0.0000", "-2.8340 0.0000 -2.8340", "2.8340 2.8341 0.0000"], "supercell_matrix": [[3, 6, 3], [3, 0, 3], [3, 0, -3]], "nearest_image_Å": 17}, "run_times": ["r²SCAN relaxation in VASP, with core levels and a triplet's single point (217 atoms): 1,499 s on 16 vCPUs (AMD EPYC).", "r²SCAN relaxation of the perfect cell in VASP, with core levels (216 atoms): 655 s on 16 vCPUs (AMD EPYC).", "r²SCAN single point in VASP, and its Bader charges in critic2, 2 runs (216 to 217 atoms): 949 to 976 s each on 16 vCPUs (AMD EPYC).", "r²SCAN single points without a core hole and with each, in VASP, from a semilocal warm-up, 5 runs (216 to 217 atoms): 714 to 1,392 s each on 16 vCPUs (AMD EPYC, Intel Xeon).", "HSE06 single point without a core hole, in VASP, from a semilocal warm-up, 5 runs (216 to 217 atoms): 1,531 to 3,104 s each on 16 vCPUs (AMD EPYC).", "HSE06 single point with a core hole, in VASP, from a semilocal warm-up, 5 runs (216 to 217 atoms): 1,613 to 2,816 s each on 16 vCPUs (AMD EPYC, Intel Xeon).", "PBEsol single points without a core hole and with each, in VASP, from a semilocal warm-up, 5 runs (216 to 217 atoms): 332 to 630 s each on 16 vCPUs (AMD EPYC, Intel Xeon).", "PBEsol single point without a core hole, in VASP, from a semilocal warm-up (216 atoms): 140 s on 16 vCPUs (Intel Xeon)."]}